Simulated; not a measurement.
{"formula": "La4GeSbN", "space_group": "Cmcm", "property": "Bader charges", "method": {"name": "r²SCAN+rVV10, with Bader's analysis of the density", "program": "our DFT code", "known_error": "In our tests on over 100 crystals, our DFT code's and VASP's mean charges of an element differed by 0.01 e in the median, and by about 0.3 e at most, in perchlorates, where our DFT code's match a calculation with all the electrons."}, "notes": ["Sites are numbered by element in the order of the structure's list, and are given only where an element's atoms differ by 0.05 e or more.", "A Bader charge is not an oxidation state: in a salt it's usually smaller, and in an alloy it also counts how the atoms share the space.", "Our own script averages the atoms' charges, and gives any maximum of the density on a bond between two like atoms of a non-metal or metalloid to those atoms.", "Electrons between the atoms, as in an electride, count as an atom's unless the density has a maximum there.", "The values leave out spin–orbit coupling.", "The remaining notes are on the crystal's structure and ground state.", "r²SCAN+rVV10 can give a metal moments that are too large, or that the real one lacks, and can choose the wrong order."], "caution": "The crystal's structure or ground state is in some doubt; see the notes after the results.", "structure": {"cell": {"a": 6.864, "b": 16.77, "c": 6.889}, "sites": [["La", "4c", 0, 0.0759, 0.25], ["La", "4c", 0, 0.4177, 0.25], ["La", "8d", 0.25, 0.25, 0], ["Ge", "4c", 0, 0.8855, 0.25], ["Sb", "4c", 0, 0.6086, 0.25], ["N", "4c", 0, 0.2252, 0.25]], "relaxed_in": "r²SCAN+rVV10", "starting_structure": "a calculated one from the Alexandria database"}, "values": {"mean_charges_e": {"La": 1.4, "Ge": -2.0, "Sb": -1.83, "N": -1.78}, "charges_of_unlike_sites_e": {"La1": 1.57, "La2": 1.29, "La3": 1.38}, "mean_basin_volumes_Å3": {"La": 24.6, "Ge": 41.1, "Sb": 43.9, "N": 14.7}}, "ground_state": {"method": "r²SCAN+rVV10", "program": "our DFT code", "energy_above_hull_meV_per_atom": 76, "magnetic_order": "ferromagnetic"}, "notes_on_the_results": {"notes": ["The remaining notes are on the crystal's structure and ground state.", "Started from a learned potential's guess instead, DFT relaxes the crystal into another form, with space group Cmcm and 28.53 Å³ per atom, which is 3 meV per atom lower."]}, "run_times": {"this_property": ["Our DFT code, r²SCAN+rVV10 single point with Bader charges (14 atoms, 240 k-points, spin-polarised): 68 s on 16 vCPUs (AMD EPYC)."]}}